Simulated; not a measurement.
{"formula": "SrPo", "space_group": "Fm-3m", "property": "refractive index and optical absorption", "method": {"name": "r²SCAN with spin–orbit coupling, by independent particles, with the shift that would give HSE06's gap without the coupling, and without excitons, local fields or phonons", "program": "dft", "known_error": "In our tests it missed 15 measured gaps of compounds of Tl, Pb or Bi by 0.4 eV on average, mostly too low, and eight refractive indices were 4% too high."}, "notes": ["Each transition is smeared by 0.1 eV, which limits how well an onset is placed.", "The remaining notes are on the crystal's structure and ground state.", "Rough estimates, from structures that learned potentials relaxed, put some other structures of this formula higher, and DFT didn't calculate them.", "Nearly all the compounds of Po from which the hull is built are copies of like elements' compounds, so a missing competing phase is likelier than usual.", "Without spin–orbit coupling, the gap in r²SCAN+rVV10 of a compound of Pb, Bi or Po can be far wider than the real one, as it is in PbTe and Bi₂Te₃.", "With spin–orbit coupling a gap in r²SCAN+rVV10 is usually too narrow, so it needn't be nearer the real one than the gap without."], "caution": "Some of these results are doubtful; see the notes after them.", "values": {"refractive_index_at_long_wavelengths": 2.6, "electronic_permittivity": 6.78, "refractive_index_at_589_nm": 3.15, "abbe_number": null, "onset_of_direct_absorption_at_1_per_μm_eV": 1.76, "onset_above_band_gap_eV": 0.31, "onset_of_direct_absorption_at_10_per_μm_eV": 2.31, "direct_absorption_at_589_nm_per_μm": 3.4, "efficiency_of_an_ideal_solar_cell_0.5_μm_thick_by_direct_absorption_percent": 21.6}, "structure": {"cell": {"a": 6.811}, "sites": [["Sr", "4a", 0, 0, 0], ["Po", "4b", 0.5, 0.5, 0.5]], "relaxed_in": "r²SCAN+rVV10", "starting_structure": "a measured one from the Crystallography Open Database"}, "ground_state": {"method": "r²SCAN+rVV10", "program": "dft", "energy_above_hull_meV_per_atom": 0, "magnetic_order": "none"}, "notes_on_the_results": {"notes": ["Every transition is moved up by 0.01 eV, which without the coupling would make the least direct gap 2.41 eV, as in HSE06. The coupling narrows r²SCAN's least direct gap by 0.74 eV, to 1.66 eV, which the shift makes 1.67 eV. It narrows r²SCAN's band gap by 0.76 eV, and the same change turns the 2.21 eV in HSE06 into 1.45 eV.", "The absorption at 589 nm is rough: near that height above the edge, a sum on this k-mesh without the coupling is up to 50% off the converged absorption. The absorption that is given below without the coupling is the converged one.", "Up to 9 eV, the mean ε₂, smoothed, has peaks of 8.6 at 4.4 eV and 8.6 at 5.4 eV.", "Light of 589 nm lies above the direct gap, so the index there is the real part of a complex one, which we haven't tested and which can change fast with the wavelength. The index rises by 0.2398 from 656 to 486 nm, for an Abbe number of 9.0, which doesn't count, since the crystal absorbs at or near those wavelengths.", "Sunlight (AM1.5G) offers 30.8 mA/cm² above the band gap of 1.45 eV, of which a film 500 nm thick on a mirror, with no reflection at its front, absorbs 20.5 by direct transitions. With only the radiative loss of a perfect absorber with that gap, a film's efficiency would be 21.6%.", "Without the coupling, by the same functional and shift, absorption would reach 1 per μm at 2.46 eV, which is 0.25 eV above its band gap of 2.21 eV; the index at 589 nm would be 2.83; a film's efficiency would be 11.6%."]}, "run_times": {"this_property": ["r²SCAN single point, 2 runs (2 atoms): 1 s (5×5×5 k-mesh) and 2 s (8×8×8 k-mesh) on 4 vCPUs (AMD EPYC).", "r²SCAN single point with band energies, 3 runs (2 atoms, 5×5×5 k-mesh): from 1 s (bands at 6 k-points) to 2 s (bands at 12 k-points) on 4 vCPUs (AMD EPYC), summing to 5 s.", "HSE06 single point with band energies (2 atoms, 5×5×5 k-mesh, bands at 2 k-points): 9 s on 16 vCPUs (AMD EPYC).", "r²SCAN+SOC single point with band energies (2 atoms, 5×5×5 k-mesh, with a search for the band edges over many further k-points): 13 s on 4 vCPUs (AMD EPYC).", "r²SCAN+SOC single point with independent-particle optics (2 atoms, 6×6×6 k-mesh, 36×36×36 k-mesh for the optics, 40 empty bands): 3.9 min on 16 vCPUs (AMD EPYC).", "r²SCAN single point with independent-particle optics, 2 runs (2 atoms, 6×6×6 k-mesh, 20 empty bands): 6 s and 74 s (36×36×36 k-mesh for the optics) on 4 vCPUs (AMD EPYC).", "Together these used 71 vCPU-minutes."]}}